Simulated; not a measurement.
{"formula": "TlSmS2", "space_group": "R-3m", "property": "electric field gradients and quadrupole couplings", "method": {"name": "r²SCAN+rVV10", "program": "our DFT code", "known_error": "In our tests on 74 crystals, 83 quadrupole couplings of various elements lay typically 10% from the measured ones, and within 25% four times in five, though small ones can be far off."}, "notes": ["The gradients are for atoms at rest. Vzz is the tensor's principal value of largest size. A coupling is the size of eQVzz/h, for the isotope's tabulated quadrupole moment Q (Stone, IAEA, INDC(NDS)-0833, 2021).", "Spin–orbit coupling is left out, which can move the gradients at and beside Tl. In our tests it moved some heavy elements' by next to nothing, and Bi's in Bi₂Se₃ by over half.", "We haven't compared a gradient at Tl with measurement, so the known error doesn't cover it.", "Any hyperfine field from the 4f moments of Sm is left out.", "The remaining notes are on the crystal's structure and ground state.", "Sm is calculated as trivalent, with its 4f electrons held in the core, so their moment and levels are left out. Its PAW file is pslibrary's, regenerated with an added f projector that was set by agreement with VASP.", "Sm's empty 4f level may really lie below the conduction band, and narrow the gap.", "The gap in r²SCAN+rVV10 is typically 20 to 30% too narrow, by our tests.", "The ground state's values with spin–orbit coupling are our DFT code's without it, plus the changes that VASP finds in r²SCAN, since our DFT code can't add it with our PAW files that hold 4f electrons in the core."], "values": {"sites": {"Tl": {"Vzz_1e21_V_per_m2": -6.64, "asymmetry": 0.0}, "Sm": {"Vzz_1e21_V_per_m2": null}, "S": {"Vzz_1e21_V_per_m2": 1.05, "asymmetry": 0.0, "Vzz_axis": "along c", "isotope": "33S", "quadrupole_coupling_size_MHz": 1.76, "highest_NQR_line_MHz": 0.882}}}, "structure": {"cell": {"a": 4.081, "c": 22.326}, "sites": [["Tl", "3a", 0, 0, 0], ["Sm", "3b", 0, 0, 0.5], ["S", "6c", 0, 0, 0.2349]], "relaxed_in": "r²SCAN+rVV10", "starting_structure": "a calculated one from the Materials Project"}, "ground_state": {"method": "r²SCAN+rVV10", "program": "our DFT code", "energy_above_hull_meV_per_atom": 0, "magnetic_order_without_4f_moments": "none"}, "notes_on_the_results": {"notes": ["In 10²¹ V/m², Vzz comes out as +3.53 (asymmetry 0.00) at Sm. That isn't given as a value, since the 4f electrons are frozen as a round shell, which leaves out their own gradient.", "By Löwdin's projections, S's p orbital along the axis of Vzz holds 1.56 electrons, and the two across it 1.60 each on average. These counts move charge from anions to cations, so they compare only between sites with like neighbours, and to about 0.03 electron. In our tests an imbalance of under 0.2 electron followed the gradient poorly."]}, "run_times": {"this_property": ["Our DFT code, r²SCAN+rVV10 single point with electric field gradients (4 atoms, 392 k-points): 21 s on 4 vCPUs (Intel Xeon).", "Our DFT code, r²SCAN+rVV10 single point (4 atoms, 392 k-points): 20 s on 4 vCPUs (Intel Xeon).", "Together these used 2.7 vCPU-minutes."]}}